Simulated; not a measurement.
{"formula": "Cs2Cu3ScF12", "space_group": "C2/m", "property": "magnetic ground state among collinear orders", "method": {"name": "r²SCAN", "program": "dft", "known_error": "On oxides and halides that come out as metals without a U in our tests, it told rightly whether a magnet has a net moment or is an antiferromagnet in 25 of 44, and gave moments to 32 of 38 that have no magnetic order. Its competing phases and elements may have used any of our builds. Put on one zero, their energies agreed within 0.13 meV per atom in nine of ten, but about one magnetic run in fifty ended in another state."}, "notes": ["The moments are spins alone, and a site's is that within a sphere whose radius is about 0.4 of its atom's shortest bond.", "A label such as Cu2 counts that element's sites, in the structure's order.", "Without a U, r²SCAN can turn an insulating oxide or halide with moments into a metal.", "r²SCAN can give a metal moments that are too large, or that the real one lacks, and can choose the wrong order."], "caution": "Some of these results are doubtful; see the notes after them.", "values": {"magnetic_order": "ferrimagnetic", "kind_of_order_is_decided_in_this_method": true, "net_moment_μB_per_formula_unit": 2.0, "magnetisation_T": 0.083, "site_moments_μB": {"Cu2": 1.02, "Cu1": -0.7, "F2": 0.11, "F3": 0.04, "F4": 0.06}, "spin_polarisation_at_fermi_level_percent": -42, "whole_band_gap_of_the_insulating_spin_eV": 1.29, "list_of_orders": [{"order": "parallel spins", "energy_meV_per_magnetic_atom": 0}, {"order": "spins opposed in none of the Cu–Cu pairs at 3.63 Å, none at 6.28 Å and all at 6.49 Å", "energy_meV_per_magnetic_atom": 2.4}, {"order": "spins opposed in 2/3 of the Cu–Cu pairs at 3.63 Å, 1/3 at 6.28 Å and 2/3 at 6.49 Å", "energy_meV_per_magnetic_atom": 3.6}, {"order": "spins opposed in 2/3 of the Cu–Cu pairs at 3.63 Å, 1/3 at 6.28 Å and 1/3 at 6.49 Å", "energy_meV_per_magnetic_atom": 4.1}, {"order": "the ground state's order (spins opposed in 2/3 of the Cu–Cu pairs at 3.63 Å, 2/3 at 6.28 Å and 2/3 at 6.49 Å)", "energy_meV_per_magnetic_atom": 4.4}]}, "structure": {"cell": {"a": 12.342, "b": 7.334, "c": 7.546, "beta": 124.66}, "sites": [["Cs", "4i", 0.3863, 0, 0.6529], ["Cu", "2a", 0, 0, 0], ["Cu", "4e", 0.25, 0.25, 0], ["Sc", "2c", 0, 0, 0.5], ["F", "4i", 0.0895, 0, 0.3502], ["F", "4i", 0.3142, 0, 0.0438], ["F", "8j", 0.1214, 0.1891, 0.0529], ["F", "8j", 0.124, 0.2037, 0.6917]], "relaxed_in": "r²SCAN", "starting_structure": "a calculated one from the Alexandria database"}, "ground_state": {"method": "r²SCAN", "program": "dft", "energy_above_hull_meV_per_atom": 2}, "notes_on_the_results": {"notes": ["By their coarse meshes of k-points, the list's energies can be several meV off.", "The polarisation is averaged over about 0.1 eV, and is negative since it favours the minority spin.", "The crystal's relaxation began in space group R-3m with 18 atoms in the primitive cell, and didn't keep that symmetry.", "Spins are opposed in all of the Cu1–Cu2 pairs at 3.59 Å and in none of the Cu2–Cu2 pairs at 3.67 Å. The pairs that F bridges at over 140° are Cu–F–Cu at 3.59 Å (141°), all opposed; and Cu–F–Cu at 3.67 Å (140°), all parallel.", "This is the lowest state found from eight collinear starts. The list's distances and energies, per Cu, are from rougher runs with fewer k-points, on the structure relaxed from parallel spins. With the two compared states relaxed and with the full k-points, this state lies 38 meV per Cu below parallel spins. The list leaves out further states, from +5.9 up.", "This order ends lower than in the list, after a relaxation that strains the crystal by up to 2.4% and shifts atoms by up to 0.20 Å.", "It is a half-metal, with its gap in the majority spin. The polarisation's average reaches an edge of that gap, so the polarisation isn't a half-metal's 100% in the other spin, and the crystal may only be near one."]}}